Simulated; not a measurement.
{"series": "Cu in place of Si at the dislocations of 3C-SiC", "what_changes": "the dislocation", "about": "These values are gathered from the members' own records, and the series may have further members that aren't given here. A pair of members is compared in the methods that have both. The methods disagree on it if two put it in opposite orders, each by more than any stated margin, and it's otherwise too close to tell if one is within that margin. Signs are counted likewise. A percentage is null where the mean size is within the margin. Agreement between methods doesn't show that they're right.", "quantities": [{"quantity": "the binding energy at the best place found, with the Fermi level at mid-gap unless a note says otherwise, in eV (positive for attraction)", "methods_and_checks": ["Plane-wave PAW DFT, on periodic arrays of dislocations 1 to 4 nm apart. r²SCAN relaxed the structures, and the other methods are single points. This kind of calculation missed its small check against measurements. In Si, r²SCAN binds neutral O 44% and neutral B 90% more strongly than measured, and neutral Au 53% more weakly, though measurements average over sites. A weaker check of sites, mostly against images of nitride alloys, passed with 9 of 10: in eight cases in GaN, AlN and diamond (four from one experiment) r²SCAN puts the solute on the observed side of the core, as its size alone would, and in GaN it picks the dislocation that gathers more Al, but not the one that gathers more Mg. Binding energies in other hosts, and the charge levels, are unchecked."], "members": [{"member": "90° Shockley partial (C core; double period)", "r²SCAN": 1.62, "HSE06": 1.77, "dielectric-dependent r²SCAN hybrid": 1.71}, {"member": "90° Shockley partial (Si core; double period)", "r²SCAN": 2.74, "HSE06": 2.92, "dielectric-dependent r²SCAN hybrid": 2.86}, {"member": "30° Shockley partial (C core)", "r²SCAN": 1.59, "HSE06": 1.65, "dielectric-dependent r²SCAN hybrid": 1.56}, {"member": "30° Shockley partial (Si core)", "note": "Its record lists doubts.", "r²SCAN": 2.42, "HSE06": 2.67, "dielectric-dependent r²SCAN hybrid": 2.59}, {"member": "Lomer edge dislocation (C core)", "note": "Its charge is −1 at the core and 0 in the perfect crystal. Its record lists doubts."}, {"member": "Lomer edge dislocation (Si core)", "note": "Its charge is −1 at the core and 0 in the perfect crystal. Its record lists doubts.", "r²SCAN": 1.15, "HSE06": 1.24, "dielectric-dependent r²SCAN hybrid": 1.24}, {"member": "perfect screw dislocation (glide set)", "r²SCAN": 2.13, "HSE06": 2.18, "dielectric-dependent r²SCAN hybrid": 2.11}]}]}